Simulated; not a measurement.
{"formula": "BaAg2P2", "space_group": "I4/mmm", "property": "relaxed structure and formation energy", "method": {"name": "r²SCAN", "program": "dft", "known_error": "On compounds other than oxides and halides in our tests, it missed measured formation enthalpies by 0.06 eV per atom and volumes by 1.6% on average. Its competing phases and elements may have used any of our builds. Put on one zero, their energies agreed within 0.13 meV per atom in nine of ten, but about one magnetic run in fifty ended in another state."}, "notes": ["A learned potential took the relaxation's first steps, and DFT finished it. No distortion of lower symmetry was looked for, except any that an order of spins or orbitals brings, so the crystal may be unstable against one.", "The hull is built from a list of measured and predicted phases of these elements, in the same method. Most of those were relaxed by a learned potential and then loosely by DFT, which in a few left the potential's cell as it was.", "In our tests the cohesive energies of 22 transition metals missed by 0.4 eV per atom on average, and a compound carries its elements' errors in proportion.", "The states at the Fermi level are averaged over about 0.1 eV.", "The formation energy is relative to bcc Ba, fcc Ag and black P (measured enthalpies usually start from red P or else from white P, which lies higher).", "Our list of phases has no other structure of this formula, so none was compared."], "structure": {"cell": {"a": 4.529, "c": 10.424}, "sites": [["Ba", "2a", 0, 0, 0], ["Ag", "4d", 0, 0.5, 0.25], ["P", "4e", 0, 0, 0.39]], "relaxed_in": "r²SCAN", "before_relaxation": {"source": "a calculated one from the Open Quantum Materials Database", "space_group": "I4/mmm", "cell": {"a": 4.525, "c": 10.684}, "sites": [["Ba", "2a", 0, 0, 0], ["Ag", "4d", 0, 0.5, 0.25], ["P", "4e", 0, 0, 0.3909]]}}, "values": {"formation_energy_eV_per_atom": -0.535, "energy_above_hull_meV_per_atom": 66, "cohesive_energy_eV_per_atom": 3.44, "band_gap_eV": 0.0, "states_at_fermi_level_per_eV_per_atom": 0.14, "unenhanced_sommerfeld_coefficient_mJ_per_K2_per_mol_of_atoms": 0.34, "density_g_per_cm3": 6.45, "volume_Å3_per_atom": 21.38, "magnetic_order": "none", "dimensions_of_bonding": 3, "is_polar": false, "nearest_neighbours_Å": {"P–P": 2.29, "Ag–P": 2.69, "Ba–P": 3.4}, "neighbours": {"Ba": "8 P at 3.40 Å and 8 Ag at 3.45 Å [2 more P at 4.06 Å]", "Ag": "4 P at 2.69 Å, 4 Ag at 3.20 Å and 4 Ba at 3.45 Å [AgP₄ tetrahedron, angles 107 to 114°]", "P": "1 P at 2.29 Å, 4 Ag at 2.69 Å and 4 Ba at 3.40 Å"}, "lowest_mixture_of_other_formulas": [{"formula": "BaP2", "space_group": "P2_1/c", "share_of_atoms": 0.6, "formation_energy_eV_per_atom": -1.002, "structure_is_from": "the Materials Project"}, {"formula": "Ag", "share_of_atoms": 0.4}], "energy_above_that_mixture_meV_per_atom": 66}, "notes_on_the_results": {"notes": ["Through its 8 P, Ba shares faces with 4 Ba, edges with 4 Ba and 8 Ag, and corners with 16 Ag. Through its 4 P, Ag shares edges with 4 Ba and 4 Ag, and corners with 8 Ba and 4 Ag (Ag–P–Ag 114°).", "The relaxed crystal is itself among the listed phases, one built by analogy with a form of BaAg₂As₂.", "No lower state came from starting with parallel spins.", "It has no gap, as the valence and conduction bands overlap, by at least 0.58 eV."]}, "run_times": {"relaxation_and_ground_state": ["The learned potential PET-MAD, first guess at the structure, which DFT may not use (5 atoms): 10 s on 4 vCPUs (AMD EPYC).", "r²SCAN single point, 5 runs (5 atoms): from 6 s (288 k-points, light settings) to 13 s (288 k-points, spin-polarised, light settings) on 4 vCPUs (Intel Xeon), summing to 47 s.", "r²SCAN relaxation (5 atoms, 400 k-points, 6 steps): 19 s on 4 vCPUs (Intel Xeon).", "r²SCAN single point with band energies, 3 runs (5 atoms, 400 k-points): from 9 s (bands at 6 k-points) to 19 s (bands at 199 k-points) on 4 vCPUs (Intel Xeon), summing to 38 s.", "r²SCAN single point with band energies (5 atoms, 400 k-points, bands at 628 k-points): 6 s on 16 vCPUs (AMD EPYC).", "Together these used 9.2 vCPU-minutes."]}}